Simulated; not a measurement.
{"formula": "CaSnTeO6", "space_group": "P-31c", "property": "spin–orbit splittings at the band edges", "method": {"name": "r²SCAN with spin–orbit coupling", "program": "dft", "known_error": "In our tests on 11 semiconductors with no atom heavier than tellurium, r²SCAN's split-off energies were typically 5% under the measured ones (in Carrier and Wei, arXiv:cond-mat/0403409), while its gaps are usually too narrow, and its spin splittings have had only one test against measurement (Sakano et al., arXiv:1205.3005)."}, "notes": ["The bands, and so the gap, were made self-consistent with spin–orbit coupling, with no atom moved.", "The crystal has an inversion, which with time reversal keeps every level twofold, so no band's spins are split.", "The remaining notes are on the crystal's structure and ground state.", "The gap in r²SCAN is typically 20 to 30% too narrow, by our tests."], "values": {"r²SCAN_gap_without_the_coupling_eV": 3.48, "r²SCAN_gap_with_the_coupling_eV": 3.49, "valence_top_at": "H", "conduction_bottom_at": "Γ", "valence_spin_splitting_meV": 0, "valence_spin_splitting_coefficient_α_eV_Å": 0, "conduction_spin_splitting_meV": 0, "conduction_spin_splitting_coefficient_α_eV_Å": 0}, "structure": {"cell": {"a": 5.285, "c": 9.99}, "sites": [["Ca", "2b", 0, 0, 0], ["Sn", "2c", "1/3", "2/3", 0.25], ["Te", "2d", "2/3", "1/3", 0.25], ["O", "12i", 0.0191, 0.3767, 0.6413]], "relaxed_in": "r²SCAN", "starting_structure": "a calculated one from the Alexandria database"}, "ground_state": {"method": "r²SCAN", "program": "dft", "energy_above_hull_meV_per_atom": 0, "magnetic_order": "none"}, "notes_on_the_results": {"notes": ["Without the coupling, neither edge is a threefold level that lies clear of the other bands, so no split-off energy is given."]}, "run_times": {"this_property": ["r²SCAN+SOC single point with band energies (18 atoms, 48 k-points, with a search for the band edges over many further k-points): 17 s on 16 vCPUs (AMD EPYC)."]}}